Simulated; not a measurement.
{"formula": "Gd2CoSi2", "space_group": "C2/m", "property": "magnetic moments under pressure", "method": {"name": "r²SCAN, from cells of slightly less and more volume with the shape and atoms relaxed, at 0 K", "program": "dft", "known_error": "In our tests of r²SCAN on three strongly magnetic metals, the net moment's fall with pressure was within 12% of the measured one in two of them, but three times too small in YFe₂, and in 29 crystals whose d ln m/d ln V was 1 or more, another meta-GGA found no magnetic order in half, and typically differed by a factor of two in the rest."}, "notes": ["The remaining notes are on the crystal's structure and ground state.", "r²SCAN puts the magnetic metals Cr, Fe and Co too low in energy beside many of their compounds, so one that has been made can seem unstable, most of all where that element is among its competing phases.", "r²SCAN can give a metal moments that are too large, or that the real one lacks, and can choose the wrong order."], "values": {"log_moment_slope_with_log_volume": 0.31, "hydrostatic_bulk_modulus_GPa": 88.0}, "structure": {"cell": {"a": 10.513, "b": 4.173, "c": 10.127, "beta": 119.47}, "sites": [["Gd", "4i", 0.0001, 0, 0.1737], ["Gd", "4i", 0.1891, 0, 0.6005], ["Co", "4i", 0.2728, 0, 0.1237], ["Si", "4i", 0.3458, 0, 0.9356], ["Si", "4i", 0.5017, 0, 0.6267]], "relaxed_in": "r²SCAN", "starting_structure": "a measured one from the Crystallography Open Database"}, "ground_state": {"method": "r²SCAN", "program": "dft", "energy_above_hull_meV_per_atom": 33, "magnetic_order": "ferrimagnetic"}, "notes_on_the_results": {"notes": ["With 2% less and more volume (steps of 0.02 in ln V), and the shape and atoms relaxed, in the same magnetic order, the pressure changes by +1.84 and −1.69 GPa, which is a bulk modulus of 88.0 GPa. Each 1% of volume changes a by 0.35%, b by 0.27% and c by 0.35%, and the angles too.", "The integral of the spin density's size, which is 3.32 μB per atom, changes by −0.63% when squeezed and by +0.59% when stretched, so d ln m/d ln V is 0.31. The net moment changes by +0.077 and −0.069 μB per formula unit."]}, "run_times": {"this_property": ["r²SCAN relaxation in a fixed cell, 9 runs (10 atoms, 480 k-points, spin-polarised): from 41 s (2 steps) to 87 s (5 steps) on 16 vCPUs (AMD EPYC), summing to 9.3 min."]}}